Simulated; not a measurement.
{"formula": "RbNaAg2Br4", "space_group": "I222", "property": "effective masses", "method": {"name": "r²SCAN+rVV10 without spin–orbit coupling or phonons, as the bare bands' conductivity masses, averaged over each edge's carriers at 300 K", "program": "The DFT code and BoltzTraP2 26.3.1", "known_error": "In our tests against HSE06 with spin–orbit coupling, r²SCAN's mean masses were 8% off for the electrons of 12 semiconductors and 13% off for the holes of nine, which were mostly too light."}, "notes": ["A carrier's mass is the harmonic mean over directions.", "The distance to the next band is the least at one k-point, among the states within 0.1 eV of the edge.", "Coordinates of k are in the reciprocal axes of the conventional cell.", "The remaining notes are on the crystal's structure and ground state.", "r²SCAN+rVV10 puts Cu's and Ag's filled d levels too high, so such a compound's gap is typically 1 to 2 eV too narrow, and can close."], "values": {"electron_mass_mₑ": 0.53, "electron_masses_by_direction_mₑ": {"along a": 0.42, "along b": 0.49, "along c": 0.82}, "electron_density_of_states_mass_mₑ": 0.54, "effective_density_of_conduction_states_at_300_K_per_cm3": 9.9e+18, "conduction_bottom_at": "Γ", "distance_to_the_next_conduction_band_eV": 1.9, "hole_mass_mₑ": 0.68, "hole_masses_by_direction_mₑ": {"along b": 0.48, "along a": 0.61, "along c": 1.4}, "hole_density_of_states_mass_mₑ": 0.73, "effective_density_of_valence_states_at_300_K_per_cm3": 1.6e+19, "valence_top_at": "zone-boundary point k = (0, 0, 1)", "distance_to_the_next_valence_band_eV": 1.35}, "structure": {"cell": {"a": 7.434, "b": 7.842, "c": 8.31}, "sites": [["Rb", "2a", 0, 0, 0], ["Na", "2c", 0, 0, 0.5], ["Ag", "4j", 0, 0.5, 0.1752], ["Br", "8k", 0.2338, 0.2036, 0.3156]], "relaxed_in": "r²SCAN+rVV10", "starting_structure": "a calculated one from the Alexandria database"}, "ground_state": {"method": "r²SCAN+rVV10", "program": "dft", "energy_above_hull_meV_per_atom": 57, "magnetic_order": "none"}, "run_times": {"this_property": ["r²SCAN+rVV10 single point with band energies, 2 runs (8 atoms, 45 k-points): 23 s (bands at 46 k-points) and 29 s (bands at 31 k-points) on 4 vCPUs (Intel Xeon).", "r²SCAN+rVV10 single point with band energies, 4 runs (8 atoms, 45 k-points): from 19 s (bands at 320 k-points) to 31 s (bands at 139 k-points) on 16 vCPUs (Intel Xeon), summing to 1.7 min.", "BoltzTraP2, band interpolation and Boltzmann transport (8 atoms, 2 bands, 366 irreducible k-points): 9 s on 4 vCPUs (AMD EPYC).", "Together these used 31 vCPU-minutes."]}}